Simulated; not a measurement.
{"formula": "WCoP2", "space_group": "P6_3/mmc", "property": "surface energy and work function", "of": {"face": "(0 0 0 1)", "termination": "half a plane of Co, with P at 1.21 Å beneath it as cut"}, "method": {"name": "r²SCAN on a slab", "program": "dft", "known_error": "In our r²SCAN tests, work functions were 0.2 eV too low on average and up to 0.7 (37 faces of 16 crystals), and five elements' mean surface energies within 21% of measurement; compounds' are untested."}, "notes": ["The slab has no spin, so any moment that Co would take up at the face is left out.", "The surface stress is rough: in our test on one face of a metal, it went from 0.8 to 1.9 N/m with the mesh and the thickness.", "The cut leaves half of one plane on each side, and a face that ends in a whole plane can have very different values.", "The cut breaks 32.0 Co–P (2.25 Å) and 10.7 W–Co (2.79 Å) bonds per nm², for the two new faces together.", "The slab is bare and stoichiometric. A learned potential (PET-OMat) chose its cut and starting positions, from which r²SCAN relaxed it. A reconstruction may have been missed, and no other thickness was tried.", "The values leave out spin–orbit coupling."], "values": {"surface_energy_J_per_m2": 2.49, "work_function_eV": 4.2, "tensile_surface_stress_averaged_over_directions_N_per_m": 3.2, "outer_atoms_move_out_from_slab_middle_A": {"Co": -0.23}}, "structure": {"cell": {"a": 3.29, "c": 11.154}, "sites": [["W", "2b", 0, 0, 0.25], ["Co", "2a", 0, 0, 0], ["P", "4f", "1/3", "2/3", 0.1086]], "relaxed_in": "r²SCAN", "starting_structure": "a calculated one from the Open Quantum Materials Database", "slab": {"atoms": 16, "thickness_A": 11.2, "surface_cell": {"a": 3.29, "b": 5.7, "gamma": 90.0}}}, "ground_state": {"method": "r²SCAN", "program": "dft", "energy_above_hull_meV_per_atom": 0, "magnetic_order": "none"}, "notes_on_the_results": {"notes": ["Another cut of this face gives 2.54 J/m², as the mean of its two sides."]}, "run_times": {"this_property": ["The learned potential PET-OMat, first guess at the structure, which DFT may not use (8 atoms): 9 s on 4 vCPUs (AMD EPYC).", "The learned potential PET-OMat, screening and relaxations of candidate slabs, 3 runs (at most 112 atoms): from 24 s (1 face) to 2.4 min (14 faces) on 16 vCPUs, summing to 3.8 min.", "r²SCAN relaxation in a fixed cell, 3 runs (cell with vacuum): from 18 s (16 atoms, 77 k-points, 6 steps) to 62 s (48 atoms, 33 k-points, 7 steps) on 16 vCPUs (AMD EPYC), summing to 2.2 min.", "r²SCAN relaxation in a fixed cell (8 atoms, 121 k-points, cell with vacuum, 4 steps): 9 s on 4 vCPUs (AMD EPYC).", "r²SCAN single point, 5 runs: from 12 s (16 atoms, 170 k-points, cell with vacuum) to 68 s (48 atoms, 68 k-points, cell with vacuum) on 16 vCPUs (AMD EPYC), summing to 2.9 min.", "r²SCAN single point, 3 runs (8 atoms): from 9 s (1,734 k-points) to 30 s (1,955 k-points) on 4 vCPUs (AMD EPYC), summing to 50 s.", "Together these used 2.4 vCPU-hours.", "These runs were for 4 cuts of its faces together."]}}